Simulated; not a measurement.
{"formula": "CrPoCl", "space_group": "Pmmn", "property": "relaxed structure and formation energy", "method": {"name": "r²SCAN+rVV10", "program": "our DFT code", "known_error": "On layered crystals in our tests, it missed measured formation enthalpies by 0.08 eV per atom and volumes by 1.9% on average."}, "notes": ["DFT took every step of the relaxation. No distortion of lower symmetry was looked for, except any that an order of spins or orbitals brings, so the crystal may be unstable against one.", "The values with spin–orbit coupling rest on a further run, with no atom moved and the spins started along c. All the others leave it out. In our tests on six compounds, our DFT code and VASP differed by 0.01 eV per atom on average in the coupling's effect on the formation energy.", "The hull is built from a list of measured and predicted phases of these elements, in the same method. Most of those were relaxed by a learned potential and then loosely by DFT, which in a few left the potential's cell as it was.", "In our tests the cohesive energies of 22 transition metals missed by 0.4 eV per atom on average, and a compound carries its elements' errors in proportion.", "Without spin–orbit coupling, which lowers free atoms of Tl, Pb, Bi and Po, the cohesive energy is too high.", "The density takes Po's mass number as 209.", "The states at the Fermi level are averaged over about 0.1 eV.", "Nearly all the compounds of Po from which the hull is built are copies of like elements' compounds, so a missing competing phase is likelier than usual.", "Polonium has no stable isotope, so this crystal is radioactive.", "A non-collinear magnetic order, of which none was calculated, may be lower.", "Without a U, r²SCAN+rVV10 can turn an insulating oxide or halide with moments into a metal.", "r²SCAN+rVV10 can give a metal moments that are too large, or that the real one lacks, and can choose the wrong order.", "r²SCAN's large moments on Cr made several metals' volumes over 5% too large in our tests."], "caution": "Some of these results are doubtful; see the notes after them.", "values": {"formation_energy_eV_per_atom": -0.777, "energy_above_hull_meV_per_atom": 37, "cohesive_energy_eV_per_atom": 3.28, "band_gap_eV": 0.0, "states_at_fermi_level_per_eV_per_atom": 0.3, "unenhanced_sommerfeld_coefficient_mJ_per_K2_per_mol_of_atoms": 0.7, "density_g_per_cm3": 6.35, "volume_Å3_per_atom": 25.86, "magnetic_order": "antiferromagnetic", "kind_of_order_is_decided_in_this_method": true, "net_moment_μB_per_formula_unit": 0.0, "formation_energy_with_spin_orbit_eV_per_atom": -0.737, "band_gap_with_spin_orbit_eV": 0.0, "states_at_fermi_level_with_spin_orbit_per_eV_per_atom": 0.28, "dimensions_of_bonding": 2, "is_polar": false, "nearest_neighbours_Å": {"Cr–Cl": 2.37, "Cr–Po": 2.84}, "neighbours": {"Cr": "2 Cl at 2.37 Å (96° apart) and 4 Po (2 at 2.84 and 2 at 2.92 Å)", "Po": "4 Cr (2 at 2.84 and 2 at 2.92 Å) and 2 Po at 3.52 Å", "Cl": "2 Cr at 2.37 Å (96° apart)"}, "shortest_distances_of_other_pairs_Å": {"Cr–Cr": 3.52}, "lowest_mixture_of_other_formulas": [{"formula": "Cr2Po3", "space_group": "P-31c", "share_of_atoms": 0.556, "formation_energy_eV_per_atom": -0.189, "structure_is_by_analogy": true}, {"formula": "CrCl3", "space_group": "R-3", "share_of_atoms": 0.444, "formation_energy_eV_per_atom": -1.594, "structure_is_from": "the Materials Project"}], "energy_above_that_mixture_meV_per_atom": 37}, "structure": {"origin_choice": 2, "cell": {"a": 3.519, "b": 5.817, "c": 7.578}, "sites": [["Cr", "2a", 0.25, 0.25, 0.1668], ["Po", "2b", 0.25, 0.75, 0.1269], ["Cl", "2b", 0.25, 0.75, 0.6237]], "relaxed_in": "r²SCAN+rVV10", "before_relaxation": {"source": "a guess, made by putting other elements into a structure that a learned potential had relaxed, and scaling its cell", "space_group": "Pmmn", "origin_choice": 2, "cell": {"a": 3.868, "b": 5.644, "c": 9.199}, "sites": [["Cr", "2a", 0.25, 0.25, 0.1356], ["Po", "2b", 0.25, 0.75, 0.0822], ["Cl", "2b", 0.25, 0.75, 0.672]]}}, "notes_on_the_results": {"notes": ["The strongest bonds, judged by their lengths, form layers, and the shortest contact between those is Po–Cl at 3.76 Å.", "The formation energy is relative to antiferromagnetic bcc Cr, simple cubic Po and Cl₂ molecules.", "Another structure of this formula, one built by analogy with a form of CrTeCl, in space group P3m1, lies 24 meV per atom below the crystal. That structure has a formation energy of −0.801 eV per atom and 25.6 Å³ per atom, and is listed with 6 atoms in its primitive cell. On its own mesh of k-points, that structure's gap is 0.1 eV in r²SCAN+rVV10 (a full calculation may find another magnetic order, and a gap that differs by about 1 eV).", "In its magnetic order, a distortion shifts atoms by up to 0.04 Å, which is averaged out in the structure that is given.", "Its electrons could fill whole bands, but these overlap the next by at least 0.88 eV."]}, "run_times": {"relaxation_and_ground_state": ["Our DFT code, r²SCAN+rVV10 single point, 11 runs (6 atoms, spin-polarised): from 23 s (48 k-points) to 2.2 min (210 k-points, light settings) on 4 vCPUs (Intel Xeon), summing to 11 min.", "Our DFT code, r²SCAN+rVV10 single point, 11 runs (spin-polarised, light settings): from 10 s (6 atoms, 384 k-points) to 1.7 min (24 atoms, 96 k-points) on 16 vCPUs, summing to 5.4 min.", "Our DFT code, r²SCAN+rVV10 relaxation, 9 runs (spin-polarised): from 1.7 min (6 atoms, 240 k-points, 9 steps) to 17 min (24 atoms, 72 k-points, 17 steps) on 16 vCPUs (Intel Xeon), summing to 61 min.", "Our DFT code, r²SCAN+rVV10 single point with band energies (24 atoms, 168 k-points, bands at 126 k-points, spin-polarised): 5.5 min on 16 vCPUs (Intel Xeon).", "Our DFT code, r²SCAN+rVV10 single point with density of states (24 atoms, 32 k-points, 256-point k-mesh for the density of states, spin-polarised): 2.4 min on 16 vCPUs (Intel Xeon).", "Our DFT code, r²SCAN+rVV10+SOC single point with density of states (24 atoms, 32 k-points, 256-point k-mesh for the density of states): 29 min on 16 vCPUs (Intel Xeon).", "Together these used 28 vCPU-hours."]}}